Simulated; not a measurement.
{"formula": "Bi2Ta3S6", "space_group": "P6_3/mcm", "property": "Raman spectrum", "method": {"name": "harmonic modes at Γ, from force constants by perturbation theory in r²SCAN", "program": "The DFT code, with our own scripts for the modes and their symmetries", "known_error": "In our tests on 8 metals, half of 23 measured Raman lines were met within 2.1%, but three were 13 to 15% off."}, "notes": ["Only a few kinds of bond are examined in naming a mode's motion, so it may also stretch others.", "The lines' areas aren't calculated.", "The k-points can move a metal's low modes far: in our tests a denser mesh raised one by half in one metal, and made a large imaginary one real in another.", "The vibrations are calculated without spin–orbit coupling, which can shift them with such heavy atoms."], "caution": "Some of these results are doubtful; see the notes after them.", "structure": {"cell": {"a": 5.749, "c": 17.434}, "sites": [["Bi", "4d", "1/3", "2/3", 0], ["Ta", "6g", 0.3264, 0, 0.25], ["S", "4e", 0, 0, 0.1587], ["S", "8h", "1/3", "2/3", 0.1622]], "relaxed_in": "r²SCAN", "starting_structure": "a calculated one from the Materials Project"}, "values": {"lines_allowed_by_symmetry": 14, "strongest_line_cm-1": null, "strongest_line_percent_of_area": null, "strongest_line_efficiency_1e-9_per_cm_per_sr": null, "total_efficiency_1e-9_per_cm_per_sr": null, "lines": [{"frequency_cm-1": 16, "symmetry": "E2g", "kinetic_energy_and_motion": "Ta 74%, S 26%"}, {"frequency_cm-1": 96, "symmetry": "E2g", "kinetic_energy_and_motion": "Bi 99%"}, {"frequency_cm-1": 96, "symmetry": "E1g", "kinetic_energy_and_motion": "Bi 99%"}, {"frequency_cm-1": 128, "symmetry": "E2g", "kinetic_energy_and_motion": "Ta 88%"}, {"frequency_cm-1": 137, "symmetry": "E1g", "kinetic_energy_and_motion": "Ta 87%"}, {"frequency_cm-1": 151, "symmetry": "A1g", "kinetic_energy_and_motion": "Ta 92%"}, {"frequency_cm-1": 263, "symmetry": "E1g", "kinetic_energy_and_motion": "S 100%; stretches Ta–S"}, {"frequency_cm-1": 318, "symmetry": "E1g", "kinetic_energy_and_motion": "S 88%; stretches Ta–S"}, {"frequency_cm-1": 322, "symmetry": "E2g", "kinetic_energy_and_motion": "S 79%, Ta 21%; stretches Ta–S"}, {"frequency_cm-1": 328, "symmetry": "E2g", "kinetic_energy_and_motion": "S 84%, Ta 16%; stretches Ta–S"}, {"frequency_cm-1": 333, "symmetry": "E2g", "kinetic_energy_and_motion": "S 99%; stretches Ta–S"}, {"frequency_cm-1": 336, "symmetry": "E1g", "kinetic_energy_and_motion": "S 100%; stretches Ta–S"}, {"frequency_cm-1": 372, "symmetry": "A1g", "kinetic_energy_and_motion": "S 92%; stretches Ta–S"}, {"frequency_cm-1": 398, "symmetry": "A1g", "kinetic_energy_and_motion": "S 99%; stretches Ta–S"}], "optical_modes_by_where_symmetry_allows_them": {"Raman": "3A1g + 5E1g + 6E2g", "infrared": "3A2u + 5E1u", "neither Raman nor infrared": "A1u + 3A2g + 2B1g + 4B1u + 3B2g + 2B2u + 5E2u"}}, "ground_state": {"method": "r²SCAN", "program": "dft", "energy_above_hull_meV_per_atom": 0, "magnetic_order": "none"}, "notes_on_the_results": {"notes": ["In r²SCAN the crystal has no gap, so any laser would be in resonance.", "The lowest frequency is too near zero to tell whether the crystal would distort, since for such a vibration a real one under 20 cm⁻¹ can't be told from an imaginary one.", "A separate calculation of its harmonic spectrum, by frozen waves, found no imaginary mode at its own wavevectors."]}, "run_times": {"this_property": ["r²SCAN DFPT Γ-point phonons with their ground state (22 atoms, 243 k-points): 36 min on 16 vCPUs (AMD EPYC)."]}}